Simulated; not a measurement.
{"formula": "Sr5CaAs4", "space_group": "Immm", "property": "relaxed structure and formation energy", "method": {"name": "r²SCAN+rVV10", "program": "dft", "known_error": "On compounds with a large volume per atom in our tests, it missed measured formation enthalpies by 0.06 eV per atom and volumes by 1.7% on average. Its competing phases and elements may have used any of our builds. Put on one zero, their energies agreed within 0.13 meV per atom in nine of ten, but about one magnetic run in fifty ended in another state."}, "notes": ["A learned potential took the relaxation's first steps, and DFT finished it. No distortion of lower symmetry was looked for, except any that an order of spins or orbitals brings, so the crystal may be unstable against one.", "The hull is built from a list of measured and predicted phases of these elements, in the same method. Most of those were relaxed by a learned potential and then loosely by DFT, which in a few left the potential's cell as it was.", "A label such as Sr1 counts that element's sites, in the structure's order.", "The formation energy is relative to fcc Sr (ferromagnetic in r²SCAN+rVV10, unlike the real metal; the moments lower that metal by about 8 meV per Sr atom), fcc Ca and grey As.", "Our list of phases has no other structure of this formula, so none was compared."], "caution": "Some of these results are doubtful; see the notes after them.", "structure": {"cell": {"a": 4.536, "b": 8.452, "c": 18.217}, "sites": [["Sr", "2a", 0, 0, 0], ["Sr", "8l", 0, 0.2264, 0.3351], ["Ca", "2d", 0.5, 0, 0.5], ["As", "4h", 0, 0.2451, 0.5], ["As", "4j", 0.5, 0, 0.2851]], "relaxed_in": "r²SCAN+rVV10", "before_relaxation": {"source": "a calculated one from the Alexandria database", "space_group": "Immm", "cell": {"a": 4.567, "b": 8.511, "c": 18.425}, "sites": [["Sr", "2a", 0, 0, 0], ["Sr", "8l", 0, 0.2262, 0.3354], ["Ca", "2d", 0.5, 0, 0.5], ["As", "4h", 0, 0.2449, 0.5], ["As", "4j", 0.5, 0, 0.285]]}}, "values": {"formation_energy_eV_per_atom": -1.256, "energy_above_hull_meV_per_atom": 112, "cohesive_energy_eV_per_atom": 3.67, "band_gap_eV": 0.0, "states_at_fermi_level_per_eV_per_atom": 0.018, "unenhanced_sommerfeld_coefficient_mJ_per_K2_per_mol_of_atoms": 0.04, "density_g_per_cm3": 3.7, "volume_Å3_per_atom": 34.92, "magnetic_order": "none", "dimensions_of_bonding": 3, "is_polar": false, "nearest_neighbours_Å": {"Sr–As": 3.01, "Ca–As": 3.07}, "neighbours": {"Sr1": "4 As at 3.13 Å [SrAs₄ square]", "Sr2": "4 As (1 at 3.01, 2 at 3.10 and 1 at 3.18 Å) [SrAs₄, with angles of 94, 104, 109 and 130°]", "Ca": "4 As at 3.07 Å [CaAs₄ square, angles 85 to 95°]", "As1": "4 Sr (2 at 3.01 and 2 at 3.13 Å) and 2 Ca at 3.07 Å", "As2": "6 Sr (4 at 3.10 and 2 at 3.18 Å)"}, "shortest_distances_of_other_pairs_Å": {"Sr–Sr": 3.83}, "lowest_mixture_of_other_formulas": [{"formula": "Sr3As2", "space_group": "Pnma", "share_of_atoms": 0.75, "formation_energy_eV_per_atom": -1.357, "structure_is_by_analogy": true}, {"formula": "SrCa2As2", "space_group": "P-3m1", "share_of_atoms": 0.25, "formation_energy_eV_per_atom": -1.4, "structure_is_by_analogy": true}], "energy_above_that_mixture_meV_per_atom": 112}, "notes_on_the_results": {"notes": ["The states at the Fermi level are averaged over about 0.1 eV. The mesh of k-points doesn't resolve so few, so they and the Sommerfeld coefficient are only rough.", "Through its 4 As, Sr1 shares edges with 2 Sr and 2 Ca, and corners with 8 Sr (Sr–As–Sr 92°) and 4 Ca. Through its 4 As, Sr2 shares edges with 3 Sr, and corners with 12 Sr (Sr–As–Sr 92 to 174°) and 2 Ca. Through its 4 As, Ca shares edges with 2 Sr and 2 Ca, and corners with 12 Sr.", "No moments survive from a start with parallel spins.", "Any gap is under 0.05 eV, as the valence and conduction bands touch or nearly do.", "Its bands, in r²SCAN+rVV10, touch or overlap only slightly, and that functional can close a real gap."]}, "run_times": {"relaxation_and_ground_state": ["The learned potential PET-MAD, first guess at the structure, which DFT may not use (10 atoms): 15 s on 4 vCPUs (AMD EPYC).", "r²SCAN+rVV10 single point, 2 runs (10 atoms): 12 s (120 k-points, light settings) and 16 s (36 k-points, spin-polarised) on 4 vCPUs (AMD EPYC).", "r²SCAN+rVV10 single point, 2 runs (10 atoms): 9 s (120 k-points, spin-polarised, light settings) and 12 s (288 k-points) on 16 vCPUs (AMD EPYC).", "r²SCAN+rVV10 relaxation (10 atoms, 135 k-points, 6 steps): 14 s on 16 vCPUs (AMD EPYC).", "r²SCAN+rVV10 single point with band energies, 3 runs (10 atoms, 135 k-points): from 9 s (bands at 22 k-points) to 30 s (bands at 371 k-points) on 16 vCPUs (AMD EPYC), summing to 56 s.", "Together these used 27 vCPU-minutes."]}}